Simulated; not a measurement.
{"formula": "CsMgTiI6", "space_group": "C2", "property": "effective masses", "method": {"name": "r²SCAN+U+rVV10 without spin–orbit coupling or phonons, as the bare bands' conductivity masses, averaged over each edge's carriers at 300 K", "program": "The DFT code and BoltzTraP2 26.3.1"}, "notes": ["A carrier's mass is the harmonic mean over directions.", "The distance to the next band is the least at one k-point, among the states within 0.1 eV of the edge.", "A density-of-states mass is that of one band with both spins which would hold as many carriers.", "Spin–orbit coupling on its heavy atoms can change the masses markedly.", "The moments are held in their order, which a real crystal may have lost at 300 K. Another order, even of nearly the same energy, can halve or double a heavy mass.", "These masses can depend strongly on the U, and with the same U two codes differed by a quarter in one of our tests. Real carriers in such a crystal may hop as small polarons, which are left out.", "Coordinates of k are in the reciprocal axes of the conventional cell.", "The remaining notes are on the crystal's structure and ground state.", "The crystal's structure is within 0.1 Å of space group P312.", "In our tests on five chlorides and bromides, the gap in r²SCAN with a U was up to 1.5 eV too narrow.", "r²SCAN+U+rVV10 can choose the wrong magnetic order, or give one to a crystal that really has none.", "A U can give moments to a compound with one d electron that really has none, as it does the metal SrVO₃, and VO₂, whose ions really pair.", "With a U, an order of the d orbitals can distort a crystal far more than it really does."], "caution": "Some of these results are doubtful; see the notes after them.", "values": {"electron_mass_mₑ": 7.3, "electron_masses_by_direction_mₑ": {"at 2° from the normal to the bc plane": 2.9, "at 2° from c": 25, "along b": 43}, "electron_density_of_states_mass_mₑ": 5.5, "effective_density_of_conduction_states_at_300_K_per_cm3": 3.3e+20, "conduction_bottom_at": "zone-boundary point k = (0.5, 0.5, −0.5)", "distance_to_the_next_conduction_band_of_its_spin_eV": 0.08, "distance_to_the_conduction_bottom_of_the_other_spin_eV": 0.7, "hole_mass_mₑ": 5.8, "hole_masses_by_direction_mₑ": {"at 2° from the normal to the bc plane": 2.4, "at 2° from c": 16, "along b": 40}, "hole_density_of_states_mass_mₑ": 4.9, "effective_density_of_valence_states_at_300_K_per_cm3": 2.7e+20, "valence_top_at": "near k = (0.5, 0.01, 0.4)", "distance_to_the_next_valence_band_of_its_spin_eV": 0.37, "distance_to_the_valence_top_of_the_other_spin_eV": 0.38}, "structure": {"cell": {"a": 7.385, "b": 12.724, "c": 8.623, "beta": 90.38}, "sites": [["Cs", "2a", 0, 0, 0], ["Mg", "2b", 0, 0.3303, 0.5], ["Ti", "2b", 0, 0.6673, 0.5], ["I", "4c", 0.1387, 0.5029, 0.6882], ["I", "4c", 0.1765, 0.8165, 0.6896], ["I", "4c", 0.1895, 0.1804, 0.6932]], "relaxed_in": "r²SCAN+U+rVV10 (U = 1.4 eV on Ti)", "starting_structure": "a calculated one from the Alexandria database"}, "ground_state": {"method": "r²SCAN+U+rVV10", "program": "dft", "energy_above_hull_meV_per_atom": 61, "magnetic_order": "ferromagnetic", "kind_of_order_is_decided_in_this_method": false}, "notes_on_the_results": {"notes": ["The remaining notes are on the crystal's structure and ground state.", "The crystal's relaxation began in space group P312 with 9 atoms in the primitive cell, and didn't keep that symmetry.", "The magnetic order is undecided, since the lowest states are too close to rank with confidence. The spins lie 7.4 Å or more apart and hardly couple, so they would be paramagnetic at all but the lowest temperatures.", "The gap depends on the order: in r²SCAN+U+rVV10 and on the same k-points, another state, with opposed spins and no net moment, has a gap that is 0.14 eV wider."], "on_the_method": {"known_error": "We have no test on magnets or on bands as narrow as its electrons' and holes', whose masses depend strongly on the functional and the U, and whose real carriers often hop as small polarons."}}, "run_times": {"this_property": ["r²SCAN+U+rVV10 single point with band energies, 5 runs (9 atoms, 128 k-points, spin-polarised): from 26 s (bands at 1 k-point) to 2.0 min (bands at 320 k-points) on 16 vCPUs (Intel Xeon), summing to 6.5 min.", "BoltzTraP2, band interpolation and Boltzmann transport (9 atoms, 7 bands, 262 irreducible k-points): 4 s on 4 vCPUs (Intel Xeon).", "Together these used 1.7 vCPU-hours."]}}